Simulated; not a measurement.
{"molecule": "RuCl(OH)", "what": "The cross section and rate for the ionisation of chloro(hydroxo)ruthenium by electrons, with its polarisability, in the gas", "formula": "HClORu", "ligands": {"OH": "hydroxo"}, "about": "Each species is calculated as one molecule in vacuum, in its lowest form found. Molecules are chosen to fill series, and some have never been made.", "series": ["The ions of MCl(OH), in the gas", "The ions of Ru(OH)X, in the gas", "The ions of RuClX, in the gas", "The ions of RuClₙ(OH), in the gas", "The ions of RuCl₂₋ₙ(OH)ₙ, in the gas"], "method": {"structure": "The lowest form found of the neutral, a quintet, from starts that the learned potential OrbMol-v2 proposed. It was relaxed in ωB97X-D3(BJ), in PySCF.", "cross_section": "The binary-encounter-Bethe (BEB) model of Kim and Rudd (Phys. Rev. A 50, 3954), a formula with no fitted constant, on the binding and kinetic energies of Hartree–Fock orbitals from PySCF 2.15.1. Those are in def2-TZVP. The level with the largest share (92%) of the orbital that ωB97X-D3(BJ)'s ion lacks is moved to ωB97M-V's vertical ionisation energy, as is any that lies above that, and the others keep Hartree–Fock's energies, which are often too deep. The rates depend strongly on those levels, so they're rougher than the peak. It's the total over all the ions that a collision gives, but leaves out excitation followed by autoionisation. Orbitals of like energies are listed together. Atoms beyond Ne have that basis uncontracted, and SBKJC core potentials, after Huo and Kim (Chem. Phys. Lett. 319, 576). Ionisation from those cores is left out.", "on_G₀W₀'s_levels": "The same sum, on ωB97X-D3(BJ)'s orbitals in that basis, with their binding energies from PySCF's G₀W₀ (density-fitted, by analytic continuation), and with no level moved. Each estimates a band of the photoelectron spectrum, without spin–orbit coupling, though beyond about 20 eV a real band often breaks up into satellites. Levels that DFT puts deeper than 40 eV only keep DFT's energies, and are marked so. A level's make-up is Löwdin's, in the free atoms' orbitals. Each spin has levels of its own, which only roughly stand for the ion's multiplets.", "dipole_and_polarisability": "ωB97M-V without its VV10 term, in PySCF, with all electrons in x2c-TZVPPall and diffuse functions. The polarisability is the electronic part alone, from the dipole in small static fields."}, "checks_against_measurements": ["On 1 measured peak cross section of a transition metal's compound, BEB on Hartree–Fock's levels is off by 0.30 Å² (2.0%), but that is too few to judge. BEB on G₀W₀'s levels is off by 9.7%.", "The rates, and the cross sections away from the peak, aren't checked.", "On 23 measured first photoelectron bands of transition metals' compounds (mostly closed shells), G₀W₀ is off by a mean of 0.25 eV (2.6%) and at most 0.7 eV, which passes the limit of 5% that was set beforehand. Their deeper levels aren't checked.", "On 16 measured polarisabilities (of hydrides, halides, three metallocenes and OsO4), ωB97M-V is off by a mean of 0.31 Å³ (3.6%), which passes the limit of 6% that was set beforehand, as do its trends. It had no case like this one, so this counts as unchecked."], "vertical_ionisation_energy_eV": {"ωB97M-V": 9.91, "PBE0-D3(BJ)": 9.6, "r²SCAN-D4": 9.38, "B2GP-PLYP-D3(BJ)": 9.67, "CCSD(T)": 9.66}, "Hartree–Fock_orbitals_[binding_eV,kinetic_eV,electrons]": [[11.1, 45.2, 1], [11.4, 41.9, 1], [11.6, 34.3, 1], [11.9, 25.8, 2], [12.1, 66.2, 1, "moved to the ionisation energy"], [12.7, 39.2, 1], [12.9, 45.1, 1], [13.0, 51.7, 2], [13.9, 44.2, 1], [14.7, 70.5, 1], [14.8, 56.6, 1], [15.7, 72.0, 1], [17.1, 63.7, 2], [17.9, 52.1, 1], [19.2, 54.7, 1], [28.4, 15.6, 2], [34.5, 73.2, 1], [35.2, 74.0, 1], [58.1, 60.6, 3], [65.7, 59.9, 2], [67.1, 60.6, 1], [86.4, 37.5, 1], [93.0, 37.2, 1], [558.6, 794.4, 2]], "BEB_cross_section_Å²": {"10 eV": 0.00357, "12 eV": 0.18, "15 eV": 1.28, "20 eV": 3.39, "30 eV": 6.34, "50 eV": 8.83, "70 eV": 9.48, "100 eV": 9.41, "200 eV": 7.75, "500 eV": 4.7, "1000 eV": 2.89}, "its_peak": {"eV": 80, "Å²": 9.54}, "BEB_rate_coefficient_for_Maxwellian_electrons_m³_per_s": {"kT = 2 eV": {"value": 1.8e-16, "with_the_methods'_highest_and_lowest_ionisation_energies": [1.8e-16, 1.9e-16]}, "kT = 3 eV": {"value": 1.7e-15, "with_the_methods'_highest_and_lowest_ionisation_energies": [1.7e-15, 1.7e-15]}, "kT = 5 eV": {"value": 1.2e-14, "with_the_methods'_highest_and_lowest_ionisation_energies": [1.2e-14, 1.2e-14]}, "kT = 10 eV": {"value": 6.4e-14, "with_the_methods'_highest_and_lowest_ionisation_energies": [6.4e-14, 6.4e-14]}}, "on_G₀W₀'s_levels": {"G₀W₀_levels_[binding_eV,kinetic_eV,electrons,make-up]": [[9.7, 50.3, 1, "40% Ru 4d, 22% Ru 5s"], [9.7, 67.4, 1, "100% Ru 4d"], [10.0, 59.7, 1, "39% Cl 3p, 34% Ru 4d"], [10.4, 49.2, 1, "53% Cl 3p, 34% Ru 4d"], [11.2, 31.1, 2, "74% Cl 3p, 24% O 2p"], [11.7, 68.1, 1, "96% Ru 4d"], [11.8, 39.0, 2, "56% Cl 3p, 35% O 2p"], [11.9, 41.9, 1, "54% Cl 3p, 38% O 2p"], [12.0, 47.3, 1, "57% O 2p, 22% Ru 4d"], [12.5, 70.2, 1, "99% Ru 4d"], [12.9, 44.4, 1, "41% O 2p, 37% Cl 3p"], [13.0, 45.2, 1, "49% Cl 3p, 35% Ru 4d"], [14.1, 57.0, 2, "54% Ru 4d, 34% O 2p"], [16.8, 54.0, 1, "67% O 2p"], [17.4, 55.1, 1, "60% O 2p, 20% Ru 4d"], [24.1, 15.8, 2, "92% Cl 3s"], [30.0, 74.2, 1, "76% O 2s"], [30.7, 75.1, 1, "76% O 2s"], [53.0, 60.7, 3, "99% Ru 4p", "DFT's"], [56.3, 60.6, 3, "99% Ru 4p", "DFT's"], [76.8, 37.6, 1, "99% Ru 4s", "DFT's"], [79.7, 37.6, 1, "99% Ru 4s", "DFT's"], [522.9, 793.9, 2, "100% O 1s", "DFT's"]], "BEB_cross_section_Å²": {"10 eV": 0.0268, "12 eV": 0.496, "15 eV": 2.12, "20 eV": 4.69, "30 eV": 8.01, "50 eV": 10.7, "70 eV": 11.3, "100 eV": 11.1, "200 eV": 9.03, "500 eV": 5.42, "1000 eV": 3.31}, "its_peak": {"eV": 76, "Å²": 11.3}, "BEB_rate_coefficient_for_Maxwellian_electrons_m³_per_s": {"kT = 2 eV": 3.2e-16, "kT = 3 eV": 2.6e-15, "kT = 5 eV": 1.7e-14, "kT = 10 eV": 8.3e-14}, "agreement": "Its first level, at 9.68 eV, is 2% below ωB97M-V's vertical ionisation energy without its spin–orbit shift. Its peak is 19% above that on Hartree–Fock's levels, and its rate at kT = 3 eV is 59% above theirs."}, "in_ωB97M-V": {"dipole_moment_D": 2.42, "mean_polarisability_Å³": 8.26}, "atoms_in_ωB97X-D3(BJ)_Å": "Ru 0.000 0.000 0.000; Cl 1.989 -0.766 -0.724; O -1.660 0.645 0.640; H -1.928 0.896 1.525", "run_times": ["ωB97X-D3(BJ) relaxations of a neutral species, with its vibrations, and its single points in four functionals and with spin–orbit coupling, and its ions at that structure, its Hartree–Fock orbitals and its dipole in small fields, in PySCF (4 atoms): 874 s on 4 vCPUs (AMD EPYC).", "ωB97X-D3(BJ) single points of a neutral and its cation, with the neutral's Hartree–Fock orbitals and G0W0 levels, in PySCF (4 atoms): 35 s on 4 vCPUs (AMD EPYC)."]}